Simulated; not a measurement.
{"formula": "Ba8Fe8O21", "space_group": "P1", "property": "electric field gradients and quadrupole couplings", "method": {"name": "r²SCAN+U (U = 2.5 eV on Fe)", "program": "dft", "known_error": "In our tests on 74 crystals, none a known magnet or with a U, 83 quadrupole couplings lay typically 10% from the measured ones, but small ones can be far off, and in four salts with nearly degenerate d orbitals Fe's Mössbauer splittings were mostly 1.6 to 3 times too large."}, "notes": ["The gradients are for atoms at rest. Vzz is the tensor's principal value of largest size. A coupling is the size of eQVzz/h, for the isotope's tabulated quadrupole moment Q (Stone, IAEA, INDC(NDS)-0833, 2021). A site's number counts its element's sites in the structure's order.", "The gradients are those of the magnetic state, whose order, uneven filling of the orbitals or slight distortion can give a site a gradient or an asymmetry that the structure's symmetry forbids. Where it makes a site's atoms differ, the largest is given. An NQR line leaves out the hyperfine field of that order, which would split it.", "The remaining notes are on the crystal's structure and ground state.", "In our tests on oxides, the gap in r²SCAN with a U missed measured ones by 0.5 eV on average, and was about as often too wide as too narrow.", "r²SCAN+U can choose the wrong magnetic order, or give one to a crystal that really has none."], "caution": "Some of these results are doubtful; see the notes after them.", "values": {"sites": {"Ba1": {"Vzz_1e21_V_per_m2": 9.56, "asymmetry": 0.53, "isotope": "137Ba", "quadrupole_coupling_size_MHz": 54.6, "highest_NQR_line_MHz": 28.5}, "Ba2": {"Vzz_1e21_V_per_m2": 4.71, "asymmetry": 0.28, "isotope": "137Ba", "quadrupole_coupling_size_MHz": 26.9, "highest_NQR_line_MHz": 13.6}, "Ba3": {"Vzz_1e21_V_per_m2": -15.3, "asymmetry": 0.12, "isotope": "137Ba", "quadrupole_coupling_size_MHz": 87.2, "highest_NQR_line_MHz": 43.7}, "Ba4": {"Vzz_1e21_V_per_m2": 16.9, "asymmetry": 0.61, "isotope": "137Ba", "quadrupole_coupling_size_MHz": 96.5, "highest_NQR_line_MHz": 51.2}, "Ba5": {"Vzz_1e21_V_per_m2": 4.63, "asymmetry": 0.4, "isotope": "137Ba", "quadrupole_coupling_size_MHz": 26.4, "highest_NQR_line_MHz": 13.6}, "Ba6": {"Vzz_1e21_V_per_m2": 6.08, "asymmetry": 0.38, "isotope": "137Ba", "quadrupole_coupling_size_MHz": 34.7, "highest_NQR_line_MHz": 17.8}, "Ba7": {"Vzz_1e21_V_per_m2": 7.82, "asymmetry": 0.32, "isotope": "137Ba", "quadrupole_coupling_size_MHz": 44.6, "highest_NQR_line_MHz": 22.7}, "Ba8": {"Vzz_1e21_V_per_m2": 11.4, "asymmetry": 0.92, "isotope": "137Ba", "quadrupole_coupling_size_MHz": 65.1, "highest_NQR_line_MHz": 36.9}, "Fe1": {"Vzz_1e21_V_per_m2": 2.23, "asymmetry": 0.36}, "Fe2": {"Vzz_1e21_V_per_m2": 2.59, "asymmetry": 0.71}, "Fe3": {"Vzz_1e21_V_per_m2": 3.88, "asymmetry": 0.46}, "Fe4": {"Vzz_1e21_V_per_m2": -5.22, "asymmetry": 0.55}, "Fe5": {"Vzz_1e21_V_per_m2": -8.12, "asymmetry": 0.06}, "Fe6": {"Vzz_1e21_V_per_m2": 3.99, "asymmetry": 0.62}, "Fe7": {"Vzz_1e21_V_per_m2": -6.71, "asymmetry": 0.77}, "Fe8": {"Vzz_1e21_V_per_m2": -5.73, "asymmetry": 0.63}, "O1": {"Vzz_1e21_V_per_m2": 6.48, "asymmetry": 0.04, "Vzz_axis": "towards a neighbouring Fe", "isotope": "17O", "quadrupole_coupling_size_MHz": 4.01, "highest_NQR_line_MHz": 1.2}, "O2": {"Vzz_1e21_V_per_m2": 5.08, "asymmetry": 0.1, "Vzz_axis": "towards a neighbouring Fe", "isotope": "17O", "quadrupole_coupling_size_MHz": 3.14, "highest_NQR_line_MHz": 0.941}, "O3": {"Vzz_1e21_V_per_m2": 5.46, "asymmetry": 0.22, "Vzz_axis": "towards a neighbouring Fe", "isotope": "17O", "quadrupole_coupling_size_MHz": 3.38, "highest_NQR_line_MHz": 1.01}, "O4": {"Vzz_1e21_V_per_m2": 5.36, "asymmetry": 0.16, "Vzz_axis": "towards a neighbouring Fe", "isotope": "17O", "quadrupole_coupling_size_MHz": 3.32, "highest_NQR_line_MHz": 0.991}, "O5": {"Vzz_1e21_V_per_m2": 9.57, "asymmetry": 0.46, "Vzz_axis": "towards a neighbouring Fe", "isotope": "17O", "quadrupole_coupling_size_MHz": 5.92, "highest_NQR_line_MHz": 1.71}, "O6": {"Vzz_1e21_V_per_m2": 7.04, "asymmetry": 0.11, "Vzz_axis": "towards a neighbouring Fe", "isotope": "17O", "quadrupole_coupling_size_MHz": 4.36, "highest_NQR_line_MHz": 1.3}, "O7": {"Vzz_1e21_V_per_m2": 7.91, "asymmetry": 0.25, "Vzz_axis": "towards a neighbouring Fe", "isotope": "17O", "quadrupole_coupling_size_MHz": 4.89, "highest_NQR_line_MHz": 1.45}, "O8": {"Vzz_1e21_V_per_m2": 8.19, "asymmetry": 0.23, "Vzz_axis": "towards a neighbouring Fe", "isotope": "17O", "quadrupole_coupling_size_MHz": 5.07, "highest_NQR_line_MHz": 1.5}, "O9": {"Vzz_1e21_V_per_m2": 10.2, "asymmetry": 0.54, "Vzz_axis": "towards a neighbouring Fe", "isotope": "17O", "quadrupole_coupling_size_MHz": 6.28, "highest_NQR_line_MHz": 1.79}, "O10": {"Vzz_1e21_V_per_m2": 6.8, "asymmetry": 0.08, "Vzz_axis": "towards a neighbouring Fe", "isotope": "17O", "quadrupole_coupling_size_MHz": 4.21, "highest_NQR_line_MHz": 1.26}, "O11": {"Vzz_1e21_V_per_m2": 6.34, "asymmetry": 0.08, "Vzz_axis": "towards a neighbouring Fe", "isotope": "17O", "quadrupole_coupling_size_MHz": 3.92, "highest_NQR_line_MHz": 1.18}, "O12": {"Vzz_1e21_V_per_m2": 6.73, "asymmetry": 0.4, "Vzz_axis": "towards a neighbouring Fe", "isotope": "17O", "quadrupole_coupling_size_MHz": 4.17, "highest_NQR_line_MHz": 1.21}, "O13": {"Vzz_1e21_V_per_m2": 6.31, "asymmetry": 0.12, "Vzz_axis": "towards a neighbouring Fe", "isotope": "17O", "quadrupole_coupling_size_MHz": 3.91, "highest_NQR_line_MHz": 1.17}, "O14": {"Vzz_1e21_V_per_m2": 6.99, "asymmetry": 0.1, "Vzz_axis": "towards a neighbouring Fe", "isotope": "17O", "quadrupole_coupling_size_MHz": 4.33, "highest_NQR_line_MHz": 1.3}, "O15": {"Vzz_1e21_V_per_m2": 5.23, "asymmetry": 0.04, "Vzz_axis": "at 25° to its shortest bond (to Fe)", "isotope": "17O", "quadrupole_coupling_size_MHz": 3.24, "highest_NQR_line_MHz": 0.971}, "O16": {"Vzz_1e21_V_per_m2": -1.59, "asymmetry": 0.85, "Vzz_axis": "at 69° to its shortest bond (to Fe)", "isotope": "17O", "quadrupole_coupling_size_MHz": 0.985, "highest_NQR_line_MHz": 0.267}, "O17": {"Vzz_1e21_V_per_m2": 10.5, "asymmetry": 0.54, "Vzz_axis": "towards a neighbouring Fe", "isotope": "17O", "quadrupole_coupling_size_MHz": 6.47, "highest_NQR_line_MHz": 1.85}, "O18": {"Vzz_1e21_V_per_m2": 11.4, "asymmetry": 0.5, "Vzz_axis": "towards a neighbouring Fe", "isotope": "17O", "quadrupole_coupling_size_MHz": 7.07, "highest_NQR_line_MHz": 2.03}, "O19": {"Vzz_1e21_V_per_m2": 10.1, "asymmetry": 0.37, "Vzz_axis": "towards a neighbouring Fe", "isotope": "17O", "quadrupole_coupling_size_MHz": 6.26, "highest_NQR_line_MHz": 1.83}, "O20": {"Vzz_1e21_V_per_m2": 10.3, "asymmetry": 0.42, "Vzz_axis": "towards a neighbouring Fe", "isotope": "17O", "quadrupole_coupling_size_MHz": 6.37, "highest_NQR_line_MHz": 1.85}, "O21": {"Vzz_1e21_V_per_m2": 6.95, "asymmetry": 0.54, "Vzz_axis": "towards a neighbouring Fe", "isotope": "17O", "quadrupole_coupling_size_MHz": 4.3, "highest_NQR_line_MHz": 1.23}}}, "structure": {"cell": {"a": 5.707, "b": 5.734, "c": 18.925, "alpha": 81.76, "beta": 88.41, "gamma": 60.37}, "sites": [["Ba", "1a", 0, 0, 0], ["Ba", "1a", 0.0742, 0.777, 0.3661], ["Ba", "1a", 0.2242, 0.5121, 0.7516], ["Ba", "1a", 0.3641, 0.2564, 0.1219], ["Ba", "1a", 0.4435, 0.0304, 0.4864], ["Ba", "1a", 0.63, 0.746, 0.8756], ["Ba", "1a", 0.7194, 0.5178, 0.2439], ["Ba", "1a", 0.8022, 0.2912, 0.6109], ["Fe", "1a", 0.0642, 0.8436, 0.1882], ["Fe", "1a", 0.1648, 0.6377, 0.549], ["Fe", "1a", 0.3067, 0.3841, 0.9384], ["Fe", "1a", 0.3889, 0.147, 0.3088], ["Fe", "1a", 0.3979, 0.961, 0.6748], ["Fe", "1a", 0.6567, 0.6759, 0.05], ["Fe", "1a", 0.7415, 0.4169, 0.4187], ["Fe", "1a", 0.9647, 0.1057, 0.8286], ["O", "1a", 0.0835, 0.2618, 0.3733], ["O", "1a", 0.111, 0.0719, 0.7375], ["O", "1a", 0.1229, 0.2659, 0.8727], ["O", "1a", 0.1228, 0.7501, 0.8768], ["O", "1a", 0.2079, 0.0157, 0.2357], ["O", "1a", 0.229, 0.4953, 0.2463], ["O", "1a", 0.3186, 0.294, 0.6184], ["O", "1a", 0.3205, 0.7585, 0.6186], ["O", "1a", 0.358, 0.7586, 0.1207], ["O", "1a", 0.4709, 0.5161, 0.4906], ["O", "1a", 0.5015, 0.0133, 0.9921], ["O", "1a", 0.5116, 0.4961, 0.9994], ["O", "1a", 0.5846, 0.7715, 0.3628], ["O", "1a", 0.5883, 0.258, 0.3673], ["O", "1a", 0.6116, 0.2719, 0.8558], ["O", "1a", 0.7168, 0.7755, 0.7246], ["O", "1a", 0.7468, 0.0211, 0.233], ["O", "1a", 0.8711, 0.7647, 0.1213], ["O", "1a", 0.9583, 0.5344, 0.5064], ["O", "1a", 0.9581, 0.9851, 0.5085], ["O", "1a", 0.9953, 0.4882, 0.0051]], "relaxed_in": "r²SCAN+U (U = 2.5 eV on Fe)", "starting_structure": "a calculated one from the Materials Project"}, "ground_state": {"method": "r²SCAN+U", "program": "dft", "energy_above_hull_meV_per_atom": 22, "magnetic_order": "ferrimagnetic"}, "notes_on_the_results": {"notes": ["By Löwdin's projections, O17's p orbital along the axis of Vzz holds 1.51 electrons, and the two across it 1.73 each on average; O18's p orbital along the axis of Vzz holds 1.52 electrons, and the two across it 1.75 each on average; O20's p orbital along the axis of Vzz holds 1.49 electrons, and the two across it 1.73 each on average. These counts move charge from anions to cations, so they compare only between sites with like neighbours, and to about 0.03 electron. In our tests such counts followed large changes of a gradient, but not always those of about 10%.", "Where the asymmetry is near 1, Vzz's sign and axis say little.", "The remaining notes are on the crystal's structure and ground state.", "The crystal's relaxation moved far from the starting structure.", "The crystal's relaxation began in space group P-1 with 37 atoms in the primitive cell, and didn't keep that symmetry.", "The electrons with a U may settle in several states, and this is the lowest that a search found in this cell."]}, "run_times": {"this_property": ["r²SCAN+U single point with electric field gradients (37 atoms, 84 k-points, spin-polarised): 4.1 min on 16 vCPUs (AMD EPYC).", "r²SCAN+U single point (37 atoms, 84 k-points, spin-polarised): 5.2 min on 16 vCPUs (AMD EPYC).", "Together these used 2.5 vCPU-hours."]}}